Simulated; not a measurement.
{"formula": "K3Bi2(PO4)3", "space_group": "C2/c", "property": "orbital make-up of the electronic states", "method": {"name": "r²SCAN, with Löwdin's projections of the states", "program": "our DFT code", "known_error": "In our tests on 61 crystals, our DFT code and VASP agreed within 0.05 eV on a centre and 1 point on a share nine times in ten, but another choice of orbitals often changes a share by 10 to 60% of itself, and typically moves a centre by 0.1 eV, or by 0.3 for an early metal's d and 0.7 for a metal's p."}, "notes": ["Our DFT code projects the states on free atoms' orbitals, made orthogonal by Löwdin's method, and our own script averages over energy, so counts and shares are approximate.", "A shell's centre is the mean energy of the middle 80% of its filled states, over all its element's atoms, and its marks are the means around their 10% and 90% points. Its count includes its share of the bonds, so a formally empty shell has one too.", "What a shell has below the lowest energy that is counted, as in the 2s bands of N, O and F, is left out, so its count can be short.", "Energies are from the valence-band top, and states are counted down to −12 eV, or −17 for K 3p and Bi 6s. A shell may have gaps between its marks, so its centre is a mean and needn't be a level. Weight in a distant band can pull a mark far out, and the centre too.", "The shares of the highest filled and the lowest empty state are means over any states that are degenerate with them. Those within 0.3 eV can differ, since a flatter band nearby can outweigh that state.", "The rest of the states lies in shells that aren't named, such as most elements' outer s, or in no orbital, as between the atoms. Most metals' empty p shells aren't projected on, so their neighbours' counts and shares take in part of that weight.", "These states are calculated without spin–orbit coupling, which would split Bi 6p.", "The remaining notes are on the crystal's structure and ground state.", "With spin–orbit coupling a gap in r²SCAN is usually too narrow, so it needn't be nearer the real one than the gap without."], "caution": "The crystal's structure or ground state is in some doubt; see the notes after the results.", "values": {"filled_shells": {"K 3p": {"electrons_per_atom": 6.0, "centre_eV": -11.54, "lower_mark_eV": -12.0, "upper_mark_eV": -11.2}, "Bi 6s": {"electrons_per_atom": 1.8, "centre_eV": -7.94, "lower_mark_eV": -10.4, "upper_mark_eV": -0.8}, "Bi 6p": {"electrons_per_atom": 1.2, "centre_eV": -4.42, "lower_mark_eV": -7.2, "upper_mark_eV": -1.7}, "P 3p": {"electrons_per_atom": 1.1, "centre_eV": -4.95, "lower_mark_eV": -6.1, "upper_mark_eV": -2.9}, "O 2p": {"electrons_per_atom": 5.1, "centre_eV": -2.73, "lower_mark_eV": -6.2, "upper_mark_eV": -0.7}}, "shares_within_0.3_eV_of_the_valence_band_top_percent": {"O 2p": 84, "Bi 6s": 11, "Bi 6p": 2, "the rest": 2}, "shares_within_0.3_eV_of_the_conduction_band_bottom_percent": {"Bi 6p": 69, "O 2p": 12, "P 3p": 2, "the rest": 17}, "shares_of_the_highest_filled_state_percent": {"O 2p": 82, "Bi 6s": 13, "Bi 6p": 2, "the rest": 2}, "shares_of_the_lowest_empty_state_percent": {"Bi 6p": 69, "O 2p": 10, "P 3p": 2, "the rest": 18}}, "structure": {"cell": {"a": 13.73, "b": 13.402, "c": 6.809, "beta": 114.71}, "sites": [["K", "4a", 0, 0, 0], ["K", "4e", 0, 0.224, 0.25], ["K", "4e", 0, 0.4833, 0.25], ["Bi", "8f", 0.238, 0.3554, 0.1688], ["P", "4e", 0, 0.7433, 0.25], ["P", "8f", 0.2409, 0.3933, 0.6373], ["O", "8f", 0.0661, 0.3277, 0.9419], ["O", "8f", 0.0702, 0.1901, 0.679], ["O", "8f", 0.1568, 0.0664, 0.3716], ["O", "8f", 0.1733, 0.338, 0.4215], ["O", "8f", 0.1717, 0.4774, 0.6663], ["O", "8f", 0.2313, 0.1814, 0.1707]], "relaxed_in": "r²SCAN", "starting_structure": "a measured one from the Crystallography Open Database"}, "ground_state": {"method": "r²SCAN", "program": "our DFT code", "energy_above_hull_meV_per_atom": 0, "magnetic_order": "none"}, "notes_on_the_results": {"notes": ["The highest energy at which K 3p holds most of the states is −11.17 eV, and the next band begins 0.35 eV above that.", "The remaining notes are on the crystal's structure and ground state.", "The ground state's band edges weren't searched for again with spin–orbit coupling, so its gap with that may be too wide.", "Without spin–orbit coupling, a wide gap in r²SCAN of an oxide of Bi is typically within about 10% of the measured edge of absorption."]}, "run_times": {"this_property": ["Our DFT code, r²SCAN single point with density of states (40 atoms, 36 k-points, 324-point k-mesh for the density of states): 83 s on 16 vCPUs (AMD EPYC)."]}}